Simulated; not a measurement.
{"formula": "Cs3Ag2HgF9", "space_group": "P-3m1", "property": "band gap", "method": {"name": "HSE06, without phonons or spin–orbit coupling", "program": "dft", "known_error": "We have no test on such magnets, and in our tests on 44 magnetic insulators of 3d metals HSE06 missed the measured gap by 0.7 eV on average."}, "notes": ["Whether the gap is direct is judged in the zone of the magnetic cell, which is twice as large as the crystal's primitive cell and folds its bands.", "HSE06 with spin–orbit coupling isn't set up here for magnets.", "Spin–orbit coupling, which is left out, may change this gap.", "The remaining notes are on the crystal's structure and ground state.", "Without a U, r²SCAN can turn an insulating oxide or halide with moments into a metal.", "r²SCAN can give a metal moments that are too large, or that the real one lacks, and can choose the wrong order."], "caution": "The crystal's structure or ground state is in some doubt; see the notes after the results.", "values": {"band_gap_eV": 0.07, "gap_type": "indirect", "least_direct_gap_eV": 0.24, "band_gap_with_spin_orbit_eV": null, "sizes_of_the_largest_moments_within_atomic_spheres_μB": {"Ag": 0.53, "F": 0.16}}, "structure": {"cell": {"a": 6.329, "c": 7.761}, "sites": [["Cs", "1a", 0, 0, 0], ["Cs", "2d", "1/3", "2/3", 0.334], ["Ag", "2d", "1/3", "2/3", 0.8407], ["Hg", "1b", 0, 0, 0.5], ["F", "3e", 0.5, 0, 0], ["F", "6i", 0.1689, 0.8311, 0.6719]], "relaxed_in": "r²SCAN", "starting_structure": "a calculated one from the Alexandria database"}, "ground_state": {"method": "r²SCAN", "program": "dft", "energy_above_hull_meV_per_atom": 14, "band_gap_eV": 0.0, "band_gap_with_spin_orbit_eV": 0.0, "magnetic_order": "antiferromagnetic"}, "notes_on_the_results": {"notes": ["The remaining notes are on the crystal's structure and ground state.", "In its magnetic order, a distortion strains the crystal by up to 0.8% and shifts atoms by up to 0.04 Å, which is averaged out in the structure that is given."]}, "run_times": {"this_property": ["HSE06 single point with band energies, 4 runs (30 atoms, 32 k-points, spin-polarised): from 3.2 min to 6.6 min (both of those: bands at 8 k-points) on 32 vCPUs (Intel Xeon), summing to 17 min.", "PBEsol+U single point, 6 runs (30 atoms, 8 k-points, spin-polarised): 21 to 32 s each on 4 vCPUs (Intel Xeon), summing to 2.8 min.", "PBEsol+U search for the lowest filling of the orbitals (30 atoms, 8 k-points, spin-polarised, light settings): 4.2 min on 4 vCPUs (Intel Xeon).", "Together these used 9.3 vCPU-hours."]}}